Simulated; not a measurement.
{"material": "amorphous Hf₈₃Pb₁₂Si₅ oxide", "nominal_atomic_percent": {"Hf": 28.82, "O": 65.28, "Pb": 4.17, "Si": 1.74}, "how_its_cells_were_made": "The learned potential PET-MAD-S 1.6 cooled 6 melts of about 101 atoms (starting temperature 4300 to 4500 K) at 95 to 99 K/ps, with its pressure corrected to DFT's, to 45% of their starting temperature, and then to 300 K in a few ps. VASP, in r²SCAN+rVV10 without spin, then relaxed each glass's atoms and volume at 0 K. Springs kept the hot anions from pairing. So fast a quench leaves more disorder than a real glass has, and the composition may really crystallise or unmix.", "cells": 6, "density": {"method": "The volume that VASP's r²SCAN+rVV10 gave after the learned potential's quench.", "known_error": "It was 4% from the measured density (root mean square) in 45 oxide glasses and dense films.", "g_per_cm3": 8.89}, "thermal_conductivity": {"method": "Calculated by the harmonic theory of Allen and Feldman, in r²SCAN+rVV10 without spin, by our plane-wave PAW DFT code. That relaxed each cell's atoms again at its volume, to 0.003 eV/Å, and found its force constants by perturbation theory, at 500 eV and Γ. They were interpolated to 4×4×4 wavevectors, with the long-ranged forces of the Born charges. A mode's diffusivity sums its couplings to the others by the heat flux, and we gave that sum's delta function a Gaussian's standard deviation of 1 to 1.1 meV, which is four spacings of the lower half of the modes. The modes have Bose–Einstein statistics, and the structure is frozen at every temperature. Anharmonicity, the long free paths of sound waves, any electrons' heat and a film's interfaces are left out.", "known_error": "It usually reads low, and it failed its check on films. For about 55 bulk oxide glasses at room temperature, it gave a median 0.8 of the measured value, and 0.65 to 1.1 for eight in ten. About a quarter of those were measured as diffusivities, which we multiplied by our own heat capacities. For 19 oxide and nitride films the median was 0.8 too, but that range was 0.5 to 1.6, and it predicted the changes between one laboratory's films no better than assuming none. In–Zn and In–Ga–Zn oxides read 0.45 to 0.75, and no oxide of Hf or Zr could be checked. Other temperatures are nearly unchecked, and the cold values can be much lower still, as Si₃N₄'s was at 100 K.", "numerical_tests": "In tests on three to fourteen oxide cells each, other k-points, a higher cutoff or HSE06 moved the value at 300 K by under 2%. Twice the atoms moved Al₂O₃'s by 2%, and SiO₂'s by −1 ± 8%. VASP's force constants, with our own sum, agreed within 3% in two cells.", "at_300_k_w_per_m_k": 0.721, "its_standard_error_over_the_cells": 0.01, "by_cell_at_300_k_w_per_m_k": {"1": 0.691, "2": 0.714, "3": 0.706, "4": 0.76, "5": 0.684, "6": 0.77}, "thermal_diffusivity_at_300_k_mm2_per_s": 0.302, "by_temperature_w_per_m_k": {"100 K": 0.359, "150 K": 0.491, "200 K": 0.592, "250 K": 0.667, "300 K": 0.721, "400 K": 0.788, "500 K": 0.826, "600 K": 0.848}}, "minimum_thermal_conductivity": {"method": "Cahill and Pohl's formula, for comparison, with the speeds of sound from Voigt's averages of VASP's r²SCAN+rVV10 elastic constants. For those a learned potential proposed how the ions follow a strain.", "known_error": "For about 75 oxides and nitrides, the value at 300 K was a median 1.0 times the measured one, and 0.7 to 1.6 for eight in ten. Such cells' Young's moduli average about a fifth under the measured ones, so the speeds are probably a tenth low.", "longitudinal_and_transverse_speeds_km_per_s": [4.38, 2.36], "at_300_k_w_per_m_k": 0.83, "at_high_temperature_w_per_m_k": 0.91}, "thermodynamics": {"method": "Our harmonic sums over the same r²SCAN+rVV10 modes of our DFT code, at constant volume.", "known_error": "They weren't checked against measurements. They leave out anharmonicity, expansion, the glass transition and the configurational entropy.", "heat_capacity_j_per_g_k": {"100 K": 0.12, "150 K": 0.173, "200 K": 0.214, "250 K": 0.245, "300 K": 0.268, "400 K": 0.298, "500 K": 0.315, "600 K": 0.325}, "vibrational_entropy_at_300_k_j_per_k_and_mole_of_atoms": 21.5, "zero_point_energy_mev_per_atom": 66.6}, "vibrations": {"method": "Our sums over the same harmonic r²SCAN+rVV10 modes and Allen–Feldman diffusivities of our DFT code, with the cells pooled. A participation ratio is 1 where all atoms share a mode's energy equally.", "known_error": "They weren't checked against measurements. In four cells of various glasses, VASP's wavenumbers agreed within about 5 cm⁻¹ (root mean square). So small a cell describes the lowest band poorly, and overstates a localised mode's participation ratio.", "columns": ["per cent of the modes", "their mean diffusivity in mm²/s", "per cent of the conductivity at 300 K", "their mean participation ratio at Γ", "per cent of the infrared intensity at Γ, by the Born charges of every cell"], "by_wavenumber_per_cm": {"0 to 100": [12.5, 0.415, 22.4, 0.2, 1.1], "100 to 200": [19.5, 0.321, 26.0, 0.3, 3.9], "200 to 300": [14.5, 0.225, 12.6, 0.33, 15.8], "300 to 400": [13.0, 0.29, 13.0, 0.32, 28.7], "400 to 500": [12.8, 0.296, 11.3, 0.31, 21.7], "500 to 600": [11.7, 0.275, 8.1, 0.29, 13.2], "600 to 700": [7.0, 0.302, 4.3, 0.25, 6.1], "700 to 800": [5.3, 0.215, 1.9, 0.17, 3.6], "800 to 900": [2.1, 0.059, 0.2, 0.06, 2.4], "900 to 1000": [1.1, 0.049, 0.1, 0.04, 2.4], "1000 to 1100": [0.4, 0.059, 0.0, 0.02, 1.1]}}, "dielectric_response": {"method": "Perturbation theory in r²SCAN+rVV10 by our DFT code, on a shifted 2×2×2 mesh, with the ions' part from the harmonic modes at Γ. One soft mode can dominate that part in a cell, so these are medians over every cell.", "known_error": "These weren't themselves checked against measurements. In 356 oxide cells both constants were a median 2% above those of a method in VASP, whose static constant erred by about 25% against measured oxides. That one was 1.6 to 1.8 times too high for five of nine films with much La or Zr, and only 0.4 to 0.6 of the four highest measured constants, those of Nb₂O₅, SrTa₂O₆, LaLuO₃ and a bismuth borate.", "electronic_dielectric_constant": 4.29, "static_dielectric_constant": 19.3, "mean_born_charges_e": {"Hf": 4.94, "O": -2.48, "Pb": 3.16, "Si": 3.63}}, "run_times": ["r²SCAN+rVV10 relaxation, perturbation theory with a field and Allen–Feldman sums in our DFT code, 6 runs (100 to 101 atoms): 811 to 1,024 s each on 16 vCPUs (AMD EPYC)."]}